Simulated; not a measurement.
{"formula": "Sc5Rh4Ag", "space_group": "P4/mmm", "property": "plasma frequency and Fermi velocity", "method": {"name": "r²SCAN", "program": "The DFT code and BoltzTraP2 26.3.1", "known_error": "In our tests on 28 metals, its plasma frequencies missed the measured ones by 13% in the median and were mostly too high, most of all in the magnets Fe and FeSn, at 1.7 and 2.6 times the measured."}, "notes": ["BoltzTraP2 interpolated the bands from 5220 irreducible k-points. The sums over the Fermi surface are at 300 K, without spin–orbit coupling. The plasma frequency is Drude's, unscreened. All electrons are taken to have one mean free path λ, which isn't calculated. Correlations that make electrons heavier are left out."], "structure": {"cell": {"a": 3.198, "c": 16.856}, "sites": [["Sc", "1a", 0, 0, 0], ["Sc", "2g", 0, 0, 0.1922], ["Sc", "2g", 0, 0, 0.385], ["Rh", "2h", 0.5, 0.5, 0.0963], ["Rh", "2h", 0.5, 0.5, 0.2904], ["Ag", "1d", 0.5, 0.5, 0.5]], "relaxed_in": "r²SCAN", "starting_structure": "a calculated one from the Open Quantum Materials Database"}, "values": {"plasma_frequency_eV": 4.17, "rms_fermi_velocity_1e5_m_per_s": 5.51, "resistivity_times_mean_free_path_1e-16_ohm_m2": 16.8, "lowest_plasma_frequency_eV": 4.09, "highest_plasma_frequency_eV": 4.32, "resistivity_times_mean_free_path_along_best_axis_1e-16_ohm_m2": 16.7, "resistivity_times_mean_free_path_along_worst_axis_1e-16_ohm_m2": 16.8}, "ground_state": {"method": "r²SCAN", "program": "dft", "energy_above_hull_meV_per_atom": 0, "magnetic_order": "none"}, "notes_on_the_results": {"notes": ["The plasma frequency is 4.09 eV in the ab plane and 4.32 along c, with a root mean square of 4.17. On their own k-mesh, these sums have 0.38 states per eV and atom at the Fermi level.", "The resistivity times λ is 16.8 × 10⁻¹⁶ Ω m² in the ab plane and 16.7 along c, with a harmonic mean of 16.8."]}, "run_times": {"this_property": ["r²SCAN single point with band energies (10 atoms, 288 k-points, bands at 57 k-points): 17 s on 4 vCPUs (AMD EPYC).", "r²SCAN single point with band energies, 15 runs (10 atoms, 288 k-points): from 10 s (bands at 144 k-points) to 30 s (bands at 998 k-points) on 16 vCPUs (AMD EPYC), summing to 5.3 min.", "BoltzTraP2, band interpolation and Boltzmann transport, 5 runs (10 atoms): from 8 s (9 bands, 57 irreducible k-points) to 32 s (10 bands, 1,995 irreducible k-points) on 4 vCPUs (AMD EPYC), summing to 70 s.", "BoltzTraP2, band interpolation and Boltzmann transport (10 atoms, 10 bands, 5,220 irreducible k-points): 2.5 min on 32 vCPUs (AMD EPYC).", "Together these used 2.9 vCPU-hours."]}}